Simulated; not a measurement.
{"formula": "La3Si4", "space_group": "Cmcm", "property": "relaxed structure and formation energy", "method": {"name": "r²SCAN", "program": "dft", "known_error": "On alloys and other crystals with few anions or none in our tests, it missed measured formation enthalpies by 0.05 eV per atom and volumes by 1.5% on average. Its competing phases and elements may have used any of our builds. Put on one zero, their energies agreed within 0.13 meV per atom in nine of ten, but about one magnetic run in fifty ended in another state."}, "notes": ["A learned potential took the relaxation's first steps, and DFT finished it. No distortion of lower symmetry was looked for, except any that an order of spins or orbitals brings, so the crystal may be unstable against one.", "The hull is built from a list of measured and predicted phases of these elements, in the same method. Most of those were relaxed by a learned potential and then loosely by DFT, which in a few left the potential's cell as it was.", "The states at the Fermi level are averaged over about 0.1 eV.", "A label such as La1 counts that element's sites, in the structure's order.", "The formation energy is relative to double hcp La and diamond Si."], "values": {"formation_energy_eV_per_atom": -0.684, "energy_above_hull_meV_per_atom": 99, "cohesive_energy_eV_per_atom": 5.04, "band_gap_eV": 0.0, "states_at_fermi_level_per_eV_per_atom": 0.43, "unenhanced_sommerfeld_coefficient_mJ_per_K2_per_mol_of_atoms": 1.01, "density_g_per_cm3": 5.19, "volume_Å3_per_atom": 24.18, "magnetic_order": "none", "dimensions_of_bonding": 3, "is_polar": false, "nearest_neighbours_Å": {"Si–Si": 2.45, "La–Si": 3.09}, "neighbours": {"La1": "9 Si (4 at 3.10, 3 at 3.19 and 2 at 3.55 Å) and 6 La (4 at 3.78 and 2 at 3.97 Å)", "La2": "9 Si (8 at 3.09 to 3.31 and 1 at 3.71 Å) and 5 La (2 at 3.74, 2 at 3.78 and 1 at 3.97 Å)", "Si1": "4 Si at 2.86 Å and 8 La (4 at 3.31, 2 at 3.55 and 2 at 3.71 Å)", "Si2": "2 Si at 2.45 Å (110° apart) and 7 La (3 at 3.19 and 4 at 3.21 Å)", "Si3": "3 Si (1 at 2.45 and 2 at 2.86 Å) and 6 La at 3.09 to 3.20 Å"}, "lowest_mixture_of_other_formulas": [{"formula": "La3Si5", "space_group": "P-62c", "share_of_atoms": 0.571, "formation_energy_eV_per_atom": -0.753, "structure_is_by_analogy": true}, {"formula": "LaSi", "space_group": "Cmcm", "share_of_atoms": 0.429, "formation_energy_eV_per_atom": -0.809, "structure_is_from": "the Materials Project"}], "energy_above_that_mixture_meV_per_atom": 93}, "structure": {"cell": {"a": 4.304, "b": 11.092, "c": 14.184}, "sites": [["La", "4c", 0, 0.0111, 0.25], ["La", "8f", 0, 0.3108, 0.097], ["Si", "4a", 0, 0, 0], ["Si", "4c", 0, 0.7234, 0.25], ["Si", "8f", 0, 0.4025, 0.6084]], "relaxed_in": "r²SCAN", "before_relaxation": {"source": "a guess, made by putting other elements into another crystal's structure, and relaxing or resizing it with learned potentials", "space_group": "Cmcm", "cell": {"a": 4.272, "b": 10.99, "c": 13.996}, "sites": [["La", "4c", 0, 0.0003, 0.25], ["La", "8f", 0, 0.2959, 0.0988], ["Si", "4a", 0, 0, 0], ["Si", "4c", 0, 0.7135, 0.25], ["Si", "8f", 0, 0.4137, 0.605]]}}, "notes_on_the_results": {"notes": ["The crystal lies 99 meV per atom above another structure of this formula, one from Alexandria in space group Immm. That structure has a formation energy of −0.783 eV per atom and 24.0 Å³ per atom, and is listed with 7 atoms in its primitive cell. On its own mesh of k-points, that structure's gap is zero in r²SCAN.", "No lower state came from starting with parallel or opposed spins."]}, "run_times": {"relaxation_and_ground_state": ["The learned potential PET-MAD, first guess at the structure, which DFT may not use (14 atoms): 13 s on 4 vCPUs (AMD EPYC).", "r²SCAN single point, 8 runs (14 atoms): from 17 s (96 k-points, light settings) to 52 s (96 k-points, spin-polarised, light settings) on 4 vCPUs (Intel Xeon), summing to 5.2 min.", "r²SCAN single point, 3 runs: from 10 s (14 atoms, 288 k-points) to 32 s (28 atoms, 48 k-points, spin-polarised, light settings) on 16 vCPUs (Intel Xeon), summing to 64 s.", "r²SCAN relaxation (14 atoms, 180 k-points, 7 steps): 19 s on 16 vCPUs (Intel Xeon).", "r²SCAN single point with band energies (14 atoms, 180 k-points, bands at 150 k-points): 22 s on 16 vCPUs (Intel Xeon).", "Together these used 50 vCPU-minutes."]}}